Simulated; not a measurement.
{"formula": "Sr5Bi3O", "space_group": "I4/mcm", "property": "relaxed structure and formation energy", "method": {"name": "r²SCAN+rVV10", "program": "dft", "known_error": "On compounds with a large volume per atom in our tests, it missed measured formation enthalpies by 0.06 eV per atom and volumes by 1.7% on average. Its competing phases and elements may have used one too. Put on one zero, their energies agreed within 0.13 meV per atom in nine of ten, but about one magnetic run in fifty ended in another state."}, "notes": ["A learned potential took the relaxation's first steps, and DFT finished it. No distortion of lower symmetry was looked for, except any that an order of spins or orbitals brings, so the crystal may be unstable against one.", "The values with spin–orbit coupling rest on a further run, with no atom moved and the spins started along c. All the others leave it out.", "The hull is built from a list of measured and predicted phases of these elements, in the same method. Most of those were relaxed by a learned potential and then loosely by DFT, which in a few left the potential's cell as it was.", "Without spin–orbit coupling, which lowers free atoms of Tl, Pb, Bi and Po, the cohesive energy is too high.", "A label such as Sr1 counts that element's sites, in the structure's order.", "The formation energy is relative to fcc Sr (ferromagnetic in r²SCAN+rVV10, unlike the real metal; the moments lower it by about 8 meV per atom), rhombohedral Bi and O₂ molecules.", "Our list of phases has no other structure of this formula, so none was compared.", "Its gap is called direct or indirect in the zone of the magnetic cell, which is twice as large as the crystal's primitive cell and folds its bands.", "Without spin–orbit coupling, the gap in r²SCAN+rVV10 of a compound of Pb, Bi or Po can be far wider than the real one, as it is in PbTe and Bi₂Te₃.", "r²SCAN+rVV10 can choose the wrong magnetic order, or give one to a crystal that really has none."], "caution": "Some of these results are doubtful; see the notes after them.", "values": {"formation_energy_eV_per_atom": -1.564, "energy_above_hull_meV_per_atom": 16, "cohesive_energy_eV_per_atom": 3.81, "band_gap_eV": 0.1, "gap_is_direct": true, "least_direct_gap_eV": 0.1, "density_g_per_cm3": 6.03, "volume_Å3_per_atom": 33.07, "magnetic_order": "antiferromagnetic", "kind_of_order_is_decided_in_this_method": true, "net_moment_μB_per_formula_unit": 0.0, "formation_energy_with_spin_orbit_eV_per_atom": -1.555, "band_gap_with_spin_orbit_eV": 0.0, "dimensions_of_bonding": 3, "is_polar": false, "nearest_neighbours_Å": {"Sr–O": 2.36, "Sr–Bi": 3.39}, "neighbours": {"Sr1": "6 Bi (4 at 3.39 and 2 at 3.82 Å) and 8 Sr at 4.11 Å", "Sr2": "1 O at 2.36 Å, 5 Bi (2 at 3.48, 1 at 3.50 and 2 at 3.68 Å) and 6 Sr at 3.68 to 4.11 Å", "Bi1": "10 Sr (8 at 3.68 and 2 at 3.82 Å)", "Bi2": "8 Sr (2 at 3.39, 4 at 3.48 and 2 at 3.50 Å) and 1 Bi at 3.60 Å", "O": "4 Sr at 2.36 Å [OSr₄ tetrahedron, angles 102 to 113°]"}, "lowest_mixture_of_other_formulas": [{"formula": "Sr4Bi2O", "space_group": "I4mm", "share_of_atoms": 0.778, "formation_energy_eV_per_atom": -1.739, "structure_is_from": "the Materials Project"}, {"formula": "Sr11Bi10", "space_group": "I4/mmm", "share_of_atoms": 0.179, "formation_energy_eV_per_atom": -1.06, "structure_is_from": "the Materials Project"}, {"formula": "Sr2Bi3", "space_group": "Pnna", "share_of_atoms": 0.043, "formation_energy_eV_per_atom": -0.855, "structure_is_from": "the Materials Project"}], "energy_above_that_mixture_meV_per_atom": 16}, "structure": {"cell": {"a": 8.822, "c": 15.297}, "sites": [["Sr", "4c", 0, 0, 0], ["Sr", "16l", 0.1475, 0.6475, 0.1532], ["Bi", "4a", 0, 0, 0.25], ["Bi", "8h", 0.3558, 0.8558, 0], ["O", "4b", 0, 0.5, 0.25]], "relaxed_in": "r²SCAN+rVV10", "before_relaxation": {"source": "a calculated one from the Alexandria database", "space_group": "I4/mcm", "cell": {"a": 8.92, "c": 15.525}, "sites": [["Sr", "4c", 0, 0, 0], ["Sr", "16l", 0.1467, 0.6467, 0.1534], ["Bi", "4a", 0, 0, 0.25], ["Bi", "8h", 0.3553, 0.8553, 0], ["O", "4b", 0, 0.5, 0.25]]}}, "notes_on_the_results": {"notes": ["The relaxed crystal is itself among the listed phases, one from Alexandria.", "With spin–orbit coupling it has no gap, as the valence and conduction bands overlap by at least 0.11 eV.", "The moments vanish in a run with spin–orbit coupling, so the magnetic order that is given may exist only without it."]}, "run_times": {"relaxation_and_ground_state": ["The learned potential PET-MAD, first guess at the structure, which DFT may not use (18 atoms): 13 s on 4 vCPUs (Intel Xeon).", "r²SCAN+rVV10 single point, 2 runs (18 atoms): 12 s (75 k-points, light settings) and 15 s (16 k-points, spin-polarised) on 4 vCPUs (AMD EPYC).", "r²SCAN+rVV10 single point, 12 runs (spin-polarised): from 13 s (18 atoms, 4×4×4 k-mesh, light settings) to 37 s (18 atoms, 75 k-points, light settings) on 16 vCPUs (AMD EPYC), summing to 4.7 min.", "r²SCAN+rVV10 relaxation (18 atoms, 75 k-points, spin-polarised, 5 steps): 32 s on 16 vCPUs (AMD EPYC).", "r²SCAN+rVV10 single point with band energies, 4 runs (36 atoms, spin-polarised): from 51 s (16 k-points, bands at 11 k-points) to 1.7 min (72 k-points, bands at 44 k-points) on 16 vCPUs (AMD EPYC), summing to 5.1 min.", "r²SCAN+rVV10+SOC single point with band energies (36 atoms, 16 k-points, bands at 11 k-points): 18 min on 16 vCPUs (AMD EPYC).", "Together these used 7.5 vCPU-hours."]}}